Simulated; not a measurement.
{"formula": "Tl3Y(PO4)2", "space_group": "P-3m1", "property": "band gap", "method": {"name": "HSE06, without phonons or spin–orbit coupling, but for the values that name the coupling", "program": "dft", "known_error": "In our tests on 56 compounds of Tl, Pb or Bi, HSE06 without spin–orbit coupling missed the measured gap by 0.5 eV on average, and was usually too wide."}, "notes": ["The change that spin–orbit coupling makes to the gap is from HSE06 made self-consistent with it.", "In our tests on 16 gaps under 4 eV, HSE06 with the coupling was 0.2 eV narrower than measured on average, and it can be 1 eV narrower in an ionic crystal."], "values": {"band_gap_eV": 4.59, "gap_type": "indirect", "valence_top_at": "H", "conduction_bottom_at": "L", "least_direct_gap_eV": 4.68, "least_direct_gap_at": "L", "band_gap_with_spin_orbit_eV": 4.36, "least_direct_gap_with_spin_orbit_eV": 4.46}, "structure": {"cell": {"a": 5.675, "c": 8.121}, "sites": [["Tl", "1a", 0, 0, 0], ["Tl", "2d", "1/3", "2/3", 0.2311], ["Y", "1b", 0, 0, 0.5], ["P", "2d", "1/3", "2/3", 0.7265], ["O", "2d", "1/3", "2/3", 0.914], ["O", "6i", 0.185, 0.815, 0.6617]], "relaxed_in": "r²SCAN", "starting_structure": "a calculated one, made by putting other elements into a structure from the Materials Project or the Crystallography Open Database and relaxing it with the learned potential PET-OMat"}, "ground_state": {"method": "r²SCAN", "program": "dft", "energy_above_hull_meV_per_atom": 48, "band_gap_eV": 3.95, "band_gap_with_spin_orbit_eV": 3.71, "magnetic_order": "none"}, "run_times": {"this_property": ["HSE06 single point with band energies, 2 runs (14 atoms): 8 s (18 k-points, bands at 2 k-points) and 14 s (36 k-points, bands at 5 k-points) on 16 vCPUs (Intel Xeon).", "HSE06+SOC single point with band energies (14 atoms, 18 k-points, bands at 2 k-points): 96 s on 16 vCPUs (Intel Xeon).", "Together these used 31 vCPU-minutes."]}}